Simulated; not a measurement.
{"formula": "Y2ScAuO", "space_group": "P4/mmm", "property": "magnetic ground state among collinear orders", "method": {"name": "r²SCAN", "program": "dft", "known_error": "On metals with no moment on V to Ni or in an f shell in our tests, it told rightly whether a magnet has a net moment or is an antiferromagnet in 4 of 7, gave moments to 7 of 18 that have no magnetic order, and made weak magnets' moments several times too large. Its competing phases and elements may have used any of our builds. Put on one zero, their energies agreed within 0.13 meV per atom in nine of ten, but about one magnetic run in fifty ended in another state."}, "notes": ["The moments are spins alone, and a site's is that within a sphere whose radius is about 0.4 of its atom's shortest bond.", "The values with spin–orbit coupling rest on a further run, with no atom moved and the spins started along c. All the others leave it out.", "This is the lowest state found from seven collinear starts."], "caution": "Some of these results are doubtful; see the notes after them.", "structure": {"cell": {"a": 4.719, "c": 4.343}, "sites": [["Y", "2e", 0, 0.5, 0.5], ["Sc", "1a", 0, 0, 0], ["Au", "1c", 0.5, 0.5, 0], ["O", "1b", 0, 0, 0.5]], "relaxed_in": "r²SCAN", "starting_structure": "a calculated one from the Alexandria database"}, "values": {"magnetic_order": "ferromagnetic", "kind_of_order_is_decided_in_this_method": false, "net_moment_μB_per_formula_unit": 0.28, "magnetisation_T": 0.034, "site_moments_μB": {"Sc": 0.05}, "spin_polarisation_at_fermi_level_percent": -16, "with_spin_orbit": {"net_spin_moment_μB_per_formula_unit": 0.19}, "without_it_on_the_same_k_points": {"net_spin_moment_μB_per_formula_unit": 0.28}}, "ground_state": {"method": "r²SCAN", "program": "dft", "energy_above_hull_meV_per_atom": 107}, "notes_on_the_results": {"notes": ["Its moments are too faint for the states to be ranked, so the kind of order isn't decided.", "The polarisation is averaged over about 0.1 eV, and is negative since it favours the minority spin.", "The pairs that O bridges at over 140° are Sc–O–Sc at 4.34 Å (180°). DFT often gives a metal weak moments that the real one lacks, so this one's may not be real."]}}